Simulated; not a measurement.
{"formula": "C10H10Br2CdN2", "space_group": "Pnnm", "property": "spin–orbit splittings at the band edges", "method": {"name": "r²SCAN with spin–orbit coupling", "program": "dft", "known_error": "In our tests on 11 semiconductors with no atom heavier than tellurium, r²SCAN's split-off energies were typically 5% under the measured ones (in Carrier and Wei, arXiv:cond-mat/0403409), while its gaps are usually too narrow, and its spin splittings have had only one test against measurement (Sakano et al., arXiv:1205.3005)."}, "notes": ["The bands, and so the gap, were made self-consistent with spin–orbit coupling, with no atom moved.", "The crystal has an inversion, which with time reversal keeps every level twofold, so no band's spins are split.", "Coordinates of k are in the reciprocal axes of the conventional cell.", "The remaining notes are on the crystal's structure and ground state.", "The gap in r²SCAN+rVV10 is typically 20 to 30% too narrow, by our tests."], "values": {"r²SCAN_gap_without_the_coupling_eV": 3.16, "r²SCAN_gap_with_the_coupling_eV": 3.13, "valence_top_at": "zone-boundary point k = (0.5, 0, 0)", "conduction_bottom_at": "zone-boundary point k = (0.5, 0.5, 0.5)", "valence_spin_splitting_meV": 0, "valence_spin_splitting_coefficient_α_eV_Å": 0, "conduction_spin_splitting_meV": 0, "conduction_spin_splitting_coefficient_α_eV_Å": 0}, "structure": {"cell": {"a": 8.423, "b": 18.339, "c": 3.899}, "sites": [["N", "4g", 0.1809, 0.0956, 0], ["H", "4g", -0.001, 0.1701, 0], ["H", "4g", 0.1808, 0.2789, 0], ["H", "4g", 0.3741, 0.0273, 0], ["H", "4g", 0.4272, 0.8717, 0], ["H", "4g", 0.4718, 0.2574, 0], ["Cd", "2a", 0, 0, 0], ["C", "4g", 0.1271, 0.1642, 0], ["C", "4g", 0.2278, 0.2239, 0], ["C", "4g", 0.3375, 0.0839, 0], ["C", "4g", 0.3905, 0.2117, 0], ["C", "4g", 0.4469, 0.1405, 0], ["Br", "4g", 0.3202, 0.4281, 0]], "relaxed_in": "r²SCAN+rVV10", "starting_structure": "a measured one from the Crystallography Open Database"}, "ground_state": {"method": "r²SCAN+rVV10", "program": "dft", "energy_above_hull_meV_per_atom": 186, "magnetic_order": "none"}, "notes_on_the_results": {"notes": ["Without the coupling, neither edge is a threefold level that lies clear of the other bands, so no split-off energy is given."]}, "run_times": {"this_property": ["r²SCAN single point (50 atoms, 16 k-points): 18 s on 4 vCPUs (AMD EPYC).", "r²SCAN single point (50 atoms, 64 k-points): 12 s on 16 vCPUs (AMD EPYC).", "r²SCAN single point with band energies, 6 runs (50 atoms, 16 k-points): from 10 s (bands at 15 k-points) to 17 s (bands at 42 k-points) on 16 vCPUs (AMD EPYC), summing to 81 s.", "r²SCAN+SOC single point with band energies (50 atoms, 16 k-points, with a search for the band edges over many further k-points): 26 s on 16 vCPUs (AMD EPYC).", "Together these used 33 vCPU-minutes."]}}